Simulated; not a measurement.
{"formula": "CuGa2AsTe2", "space_group": "I-4m2", "property": "point defect", "of": {"defect": "Te on As's site"}, "method": {"name": "HSE06 supercell at one k-point, with the atoms held where r²SCAN+rVV10 left them after a search in PBEsol, and corrected for its size", "program": "VASP 6.6.1, with our DFT code for the band gap and the permittivities, and pydefect 0.10.1 for the correction", "known_error": "This sort of defect wasn't checked systematically, but donors' levels deeper than 0.1 eV were 0.3 eV from measured ones on average, and anion vacancies' 0.5 eV."}, "notes": ["Charges from +1 to −1 were calculated, in a supercell of 54 atoms whose images lie 12.4 Å apart. There, at one mean-value k-point, away from Γ, VASP relaxed eleven defect structures with PBEsol, and then, with r²SCAN+rVV10, the best at each charge that the defect held. A relaxation stops, often at its first step in the second functional, once it is predicted to gain under 4 meV more in the first or 8 meV in the second, and that gain is counted. One that runs out of steps may have up to 50 meV left. The size correction (after Kumagai and Oba) uses a static permittivity of 12.3 to 12.5 by axis, from our DFT code's perturbation theory with r²SCAN. That functional gives this crystal a direct gap of only 0.42 eV, so the permittivity is a rough one, from a coarse k-mesh that avoids the points of high symmetry.", "Only the nearest neighbours are listed, so longer bonds may be left out.", "A shallow level's depth isn't the hybrid's own, since the model takes its mass and permittivity from the study in r²SCAN.", "The remaining notes are on the crystal's structure and ground state.", "The ground state's two gaps alone don't show whether spin–orbit coupling has inverted the bands.", "r²SCAN+rVV10 puts Cu's and Ag's filled d levels too high, so such a compound's gap is typically 0.6 to 1.1 eV too narrow, and can close.", "With spin–orbit coupling a gap in r²SCAN+rVV10 is usually too narrow, unless the bands are inverted, so it needn't be nearer the real one than the gap without."], "values": {"host_band_gap_eV": 0.94, "stable_charges": [1, 0], "transition_levels": [{"charges": "+1/0", "above_valence_band_eV": 0.94, "below_conduction_band_eV": 0.0, "kind": "shallow donor"}]}, "structure": {"cell": {"a": 4.141, "c": 17.755}, "sites": [["Cu", "2a", 0, 0, 0], ["Ga", "4e", 0, 0, 0.3266], ["As", "2c", 0, 0.5, 0.25], ["Te", "4f", 0, 0.5, 0.582]], "relaxed_in": "r²SCAN+rVV10", "starting_structure": "a calculated one, made by putting other elements into a structure from the Materials Project or the Crystallography Open Database and relaxing it with the learned potential PET-OMat"}, "ground_state": {"method": "r²SCAN+rVV10", "program": "our DFT code", "energy_above_hull_meV_per_atom": 17, "magnetic_order": "none"}, "notes_on_the_results": {"notes": ["VASP then ran HSE06 on two of the defect's structures and on the perfect cell, with the atoms held. Those are the states that were stable in r²SCAN or might become so, and the hybrid hasn't tested any other charge. The valence-band top is the perfect cell's highest level, moved by r²SCAN's step from its k-point to the true top, and the gap of 0.9 eV is HSE06's by our DFT code. These values leave out spin–orbit coupling, which narrows the ground state's gap by 0.15 eV.", "As the Fermi level rises through the gap, the defect's charge goes from +1 to 0. (+1/0) is shallow: no deeper state of its electron was found, and a hydrogen-like model with a calculated band mass of 0.084 free-electron masses binds it by under 0.01 eV. No negative state was found to be stable in the gap.", "Counting from the valence-band top, the study from r²SCAN+rVV10's energies, in the same gap, has (+1/0) shallow, under 0.01 eV from the conduction-band bottom by a hydrogen-like model.", "At a charge of +1, it has 4 Ga at 2.70 Å, where As had 4 Ga at 2.48 Å."]}, "run_times": {"this_property": ["Our DFT code, r²SCAN single point, 2 runs (6 atoms): 8 s (64 k-points) and 9 s (243 k-points) on 4 vCPUs (AMD EPYC).", "Our DFT code, r²SCAN single point with band energies, 3 runs (6 atoms): from 9 s (147 k-points, bands at 4 k-points) to 16 s (144 k-points, bands at 87 k-points) on 4 vCPUs (AMD EPYC), summing to 38 s.", "Our DFT code, HSE06 single point with band energies (6 atoms, 147 k-points, bands at 4 k-points): 87 s on 16 vCPUs (AMD EPYC).", "Our DFT code, HSE06 single point (6 atoms, 147 k-points): 37 s on 16 vCPUs (AMD EPYC).", "Our DFT code, r²SCAN DFPT permittivity and Born charges with their ground state (6 atoms, 64 k-points): 4.2 min on 4 vCPUs (AMD EPYC).", "Our DFT code, r²SCAN DFPT Γ-point phonons with their ground state (6 atoms, 64 k-points): 18 min on 4 vCPUs (AMD EPYC).", "pydefect, finite-size charge corrections, 12 runs: 2 to 3 s each on 4 vCPUs, summing to 25 s.", "Its runs, timed or not, include those on the perfect crystal, and the semilocal search for the defect's structures."]}}